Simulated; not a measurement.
{"formula": "KOs2O6", "space_group": "Fd-3m", "property": "sound speeds, the Debye temperature, and rough estimates of the thermal conductivity", "method": {"name": "Christoffel's equation for sound, starting from the crystal as relaxed in PBE", "program": "dft", "run_in": "PBE", "by_quantity": ["Debye temperature, longitudinal speed of sound, transverse speed of sound: PBE, from the elastic constants"], "in_general": "The elastic constants, from strained cells in the ground state's own method, give the speeds and the Debye temperature. Cahill's model gives the conductivity of a glass, and Slack's formula a rough one for the crystal, with no scattering calculated and the anharmonicity guessed from Poisson's ratio. In our test on 51 measured crystals, with r²SCAN's elastic constants, Slack's was typically off by a factor of 2.6, either way. The ground state's own program gives the stresses. Our own scripts fit the elastic constants to them, and apply the published formulas."}, "values": {"longitudinal_sound_speed_of_a_polycrystal_in_km/s": 6.05, "shear_sound_speed_of_a_polycrystal_in_km/s": 3.53, "Debye_mean_of_the_sound_speeds_in_km/s": 3.91, "highest_sound_speed_in_any_direction_in_km/s": 6.27, "lowest_sound_speed_in_any_direction_in_km/s": 3.17, "acoustic_impedance_of_a_polycrystal_in_MRayl": 39.3, "Debye_temperature_from_the_elastic_constants_in_K": 475, "least_lattice_thermal_conductivity_at_300_K_by_Cahill's_model_in_W/(m_K)": 1.05, "lattice_thermal_conductivity_at_300_K_by_Slack's_formula_in_W/(m_K)": null}, "structure": {"origin_choice": 2, "cell": {"a": 10.185}, "sites": [["K", "8a", 0.125, 0.125, 0.125], ["Os", "16d", 0.5, 0.5, 0.5], ["O", "48f", 0.4347, 0.125, 0.125]], "relaxed_in": "PBE", "starting_structure": "a measured one from the Crystallography Open Database"}, "notes_on_the_results": {"notes": ["Sound, from the elastic constants by the DFT code's PBE: in a polycrystal 6.05 km/s lengthwise and 3.53 in shear, from a bulk modulus of 130 GPa, a shear modulus of 80.9 GPa and a density of 6.48 g/cm³. Its acoustic impedance is 39.3 MRayl.", "The three waves' speeds in km/s are 5.78, 3.80 and 3.80 along a. Over all directions they range from 3.17 to 6.27.", "Debye temperature: 475 K, from a mean speed of 3.91 km/s, which is over the single crystal's directions and weights the slowest waves most.", "Cahill's model gives 1.05 W/(m K) at 300 K for the conductivity that its lattice would have as a glass, which is roughly the least that it could have.", "In PBE it is a metal, whose electrons carry and scatter heat, so Slack's estimate is left out."]}, "run_times": {"this_calculation": ["PBE relaxation in a fixed cell for the elastic constants, 2 runs (18 atoms, 10×10×10 k-mesh): 65 s (7 steps) and 2.1 min (6 steps) on 16 vCPUs."]}}